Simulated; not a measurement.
{"series": "Loss of an alkene from NHtBu in Zr(NHtBu)Z3, in the gas", "what_changes": "the ligand Z, which stays", "about": "These values are gathered from the members' own records, and the series may have further members that aren't given here. A pair of members is compared in the methods that have both. The methods disagree on it if two put it in opposite orders, each by more than any stated margin, and it's otherwise too close to tell if one is within that margin. Signs are counted likewise. A percentage is null where the mean size is within the margin. Agreement between methods doesn't show that they're right.", "quantities": [{"quantity": "the reaction's enthalpy at 298 K, in kJ/mol", "methods_and_checks": ["Single points, in Gaussian bases, on PBE0-D3(BJ) structures, with shared vibrational and spin–orbit terms. CCSD(T) is in a triple-zeta basis, with MP2's correction to quadruple zeta. A member may never have been made. The check that follows covers only the members that are marked as within it. On 16 measured enthalpies of reductive elimination (of H2, CH4, SiH4 or a halogen, mostly from groups 13 and 14), ωB97M-V is off by a mean of 11 kJ/mol (3.7%), and passes the marks that were set beforehand."], "members": [{"member": "ZrCl3(NHtBu) (Z = Cl)", "ωB97M-V": 76.9, "PBE0-D3(BJ)": 84.9, "r²SCAN-D4": 77.0, "ωB97M(2)": 83.5, "CCSD(T)": 81.8}, {"member": "Zr(NHtBu)4 (Z = NHtBu, tert-butylamido)", "ωB97M-V": 68.0, "PBE0-D3(BJ)": 73.7, "r²SCAN-D4": 65.4, "ωB97M(2)": 71.2}, {"member": "Zr(NHtBu)(NMe2)3 (Z = NMe2, dimethylamido)", "ωB97M-V": 69.9, "PBE0-D3(BJ)": 76.6, "r²SCAN-D4": 69.1, "ωB97M(2)": 73.9, "CCSD(T)": 72.4}, {"member": "Zr(NHtBu)(OMe)3 (Z = OMe, methoxo)", "ωB97M-V": 69.2, "PBE0-D3(BJ)": 76.3, "r²SCAN-D4": 69.8, "ωB97M(2)": 73.9, "CCSD(T)": 72.9}], "agreement": {"margin": 4.0, "all methods": {"on_each_member's_sign": {"agree": 4, "disagree": 0}, "on_each_pair's_order": {"agree": 3, "disagree": 0, "too_close_to_tell": 3}}, "PBE0-D3(BJ) against ωB97M-V": {"on_each_member's_sign": {"agree": 4, "disagree": 0}, "on_each_pair's_order": {"agree": 3, "disagree": 0, "too_close_to_tell": 3}, "mean_difference": 6.87, "mean_absolute_difference_as_percent_of_the_mean_size": 9.7, "mean_absolute_difference_in_changes_between_members_as_percent_of_their_mean_size": 26.6}, "r²SCAN-D4 against ωB97M-V": {"on_each_member's_sign": {"agree": 4, "disagree": 0}, "on_each_pair's_order": {"agree": 3, "disagree": 0, "too_close_to_tell": 3}, "mean_difference": -0.675, "mean_absolute_difference_as_percent_of_the_mean_size": 1.4, "mean_absolute_difference_in_changes_between_members_as_percent_of_their_mean_size": 38.3}, "ωB97M(2) against ωB97M-V": {"on_each_member's_sign": {"agree": 4, "disagree": 0}, "on_each_pair's_order": {"agree": 3, "disagree": 0, "too_close_to_tell": 3}, "mean_difference": 4.62, "mean_absolute_difference_as_percent_of_the_mean_size": 6.5, "mean_absolute_difference_in_changes_between_members_as_percent_of_their_mean_size": 39.8}, "CCSD(T) against ωB97M-V": {"on_each_member's_sign": {"agree": 3, "disagree": 0}, "on_each_pair's_order": {"agree": 2, "disagree": 0, "too_close_to_tell": 1}, "mean_difference": 3.7, "mean_absolute_difference_as_percent_of_the_mean_size": 5.1, "mean_absolute_difference_in_changes_between_members_as_percent_of_their_mean_size": 31.2}}}, {"quantity": "the saddle point's enthalpy over the separate reactants at 298 K, in kJ/mol", "methods_and_checks": ["Single points, in Gaussian bases, on PBE0-D3(BJ) structures, with shared vibrational and spin–orbit terms. CCSD(T) is in a triple-zeta basis, with MP2's correction to quadruple zeta. A member may never have been made. The check that follows covers only the members that are marked as within it. A check on 9 measured activation energies (of β-hydride elimination from alkyls of B, Al and Ga, and of the decay of SiH4, Si2H6 and GeH4) missed its marks, as only 5 gave a saddle in PBE0. With ωB97M-V added for such saddles, 9 of the same cases give one, and ωB97M-V is off by a mean of 10 kJ/mol (6.3%), and most on Si2H6, whose saddle lies under its products. Its changes between like molecules are 83% off, and too few are clear for a verdict."], "members": [{"member": "ZrCl3(NHtBu) (Z = Cl)", "ωB97M-V": 256.3, "PBE0-D3(BJ)": 253.3, "r²SCAN-D4": 236.8, "ωB97M(2)": 259.9, "CCSD(T)": 265.6}, {"member": "Zr(NHtBu)4 (Z = NHtBu, tert-butylamido)", "ωB97M-V": 279.9, "PBE0-D3(BJ)": 267.1, "r²SCAN-D4": 262.0, "ωB97M(2)": 280.6}, {"member": "Zr(NHtBu)(NMe2)3 (Z = NMe2, dimethylamido)", "ωB97M-V": 280.2, "PBE0-D3(BJ)": 272.3, "r²SCAN-D4": 269.0, "ωB97M(2)": 282.5, "CCSD(T)": 280.5}, {"member": "Zr(NHtBu)(OMe)3 (Z = OMe, methoxo)", "ωB97M-V": 288.0, "PBE0-D3(BJ)": 279.8, "r²SCAN-D4": 274.6, "ωB97M(2)": 290.3, "CCSD(T)": 289.6}], "agreement": {"margin": 4.0, "all methods": {"on_each_member's_sign": {"agree": 4, "disagree": 0}, "on_each_pair's_order": {"agree": 5, "disagree": 0, "too_close_to_tell": 1}}, "PBE0-D3(BJ) against ωB97M-V": {"on_each_member's_sign": {"agree": 4, "disagree": 0}, "on_each_pair's_order": {"agree": 5, "disagree": 0, "too_close_to_tell": 1}, "mean_difference": -7.97, "mean_absolute_difference_as_percent_of_the_mean_size": 2.9, "mean_absolute_difference_in_changes_between_members_as_percent_of_their_mean_size": 31.1}, "r²SCAN-D4 against ωB97M-V": {"on_each_member's_sign": {"agree": 4, "disagree": 0}, "on_each_pair's_order": {"agree": 5, "disagree": 0, "too_close_to_tell": 1}, "mean_difference": -15.5, "mean_absolute_difference_as_percent_of_the_mean_size": 5.6, "mean_absolute_difference_in_changes_between_members_as_percent_of_their_mean_size": 30.8}, "ωB97M(2) against ωB97M-V": {"on_each_member's_sign": {"agree": 4, "disagree": 0}, "on_each_pair's_order": {"agree": 5, "disagree": 0, "too_close_to_tell": 1}, "mean_difference": 2.23, "mean_absolute_difference_as_percent_of_the_mean_size": 0.8, "mean_absolute_difference_in_changes_between_members_as_percent_of_their_mean_size": 9.1}, "CCSD(T) against ωB97M-V": {"on_each_member's_sign": {"agree": 3, "disagree": 0}, "on_each_pair's_order": {"agree": 3, "disagree": 0}, "mean_difference": 3.73, "mean_absolute_difference_as_percent_of_the_mean_size": 1.4, "mean_absolute_difference_in_changes_between_members_as_percent_of_their_mean_size": 28.4}}}]}